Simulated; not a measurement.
{"formula": "BaUSi2O8", "space_group": "Cmcm", "property": "relaxed structure and formation energy", "method": {"name": "r²SCAN", "program": "dft", "known_error": "On compounds of Pa to Cm in our tests, with or without rVV10, it missed over 50 measured formation enthalpies by 0.07 to 0.08 eV per atom and 147 volumes by 2.2% on average."}, "notes": ["The values with spin–orbit coupling rest on a further run, with no atom moved. All the others leave it out. With Pa to Cm we haven't tested the coupling's effect on the formation energy against measurement, and it can differ much between functionals and between programs.", "The hull is built from a list of measured and predicted phases of these elements, in the same method. Most of those were relaxed by a learned potential and then loosely by DFT, which in a few left the potential's cell as it was.", "In our tests the cohesive energies of Th to Cm missed by up to 1 eV per atom.", "A label such as O1 counts that element's sites, in the structure's order.", "The formation energy is relative to bcc Ba, α-U, diamond Si and O₂ molecules.", "Our list of phases has no other structure of this formula, so none was compared.", "Uranium has no stable isotope, so this crystal is radioactive.", "Where empty 5f levels set the gap, that in r²SCAN can be far narrower than a hybrid functional's, and we haven't tested it against measurement.", "With spin–orbit coupling a gap in r²SCAN is usually too narrow, so it needn't be nearer the real one than the gap without."], "caution": "Some of these results are doubtful; see the notes after them.", "values": {"formation_energy_eV_per_atom": -3.227, "energy_above_hull_meV_per_atom": 6, "cohesive_energy_eV_per_atom": 6.52, "band_gap_eV": 2.73, "gap_is_direct": false, "least_direct_gap_eV": 2.77, "density_g_per_cm3": 5.19, "volume_Å3_per_atom": 14.91, "magnetic_order": "none", "formation_energy_with_spin_orbit_eV_per_atom": -3.24, "band_gap_with_spin_orbit_eV": 2.48, "least_direct_gap_with_spin_orbit_eV": 2.49, "dimensions_of_bonding": 3, "is_polar": false, "nearest_neighbours_Å": {"Si–O": 1.6, "U–O": 1.81, "Ba–O": 2.91}, "neighbours": {"Ba": "13 O at 2.91 to 3.64 Å [2 more O at 3.85 Å]", "U": "6 O (1 at 1.81, 1 at 1.83 and 4 at 2.26 Å, the nearest two 180° apart) [UO₆ octahedron, uneven bonds, angles 82 to 98°]", "Si": "4 O (1 at 1.60, 1 at 1.61 and 2 at 1.62 Å) [SiO₄ tetrahedron]", "O1": "2 Si at 1.60 Å (180° apart)", "O2": "1 U at 1.81 Å and 1 Ba at 3.64 Å", "O3": "1 U at 1.83 Å and 2 Ba at 3.00 Å", "O4": "2 Si at 1.61 Å (167° apart) and 2 Ba at 3.31 Å", "O5": "1 Si at 1.62 Å, 1 U at 2.26 Å and 2 Ba at 2.91 and 3.23 Å"}, "shortest_distances_of_other_pairs_Å": {"Si–Si": 3.2, "U–Si": 3.64, "Ba–Si": 3.77, "Ba–U": 3.97}, "lowest_mixture_of_other_formulas": [{"formula": "SiO2", "space_group": "P3_221", "share_of_atoms": 0.5, "formation_energy_eV_per_atom": -3.021, "structure_is_from": "the Materials Project"}, {"formula": "BaUO4", "space_group": "Pbcm", "share_of_atoms": 0.5, "formation_energy_eV_per_atom": -3.444, "structure_is_from": "the Materials Project"}], "energy_above_that_mixture_meV_per_atom": 6}, "structure": {"cell": {"a": 5.693, "b": 16.42, "c": 7.656}, "sites": [["Ba", "4c", 0, 0.2901, 0.25], ["U", "4c", 0, 0.6216, 0.25], ["Si", "8f", 0, 0.0957, 0.5409], ["O", "4a", 0, 0, 0], ["O", "4c", 0, 0.5115, 0.25], ["O", "4c", 0, 0.733, 0.25], ["O", "4c", 0, 0.8935, 0.25], ["O", "16h", 0.2307, 0.1405, 0.0365]], "relaxed_in": "r²SCAN", "before_relaxation": {"source": "a calculated one from the Materials Project", "space_group": "Cmcm", "cell": {"a": 5.689, "b": 16.459, "c": 7.643}, "sites": [["Ba", "4c", 0, 0.2898, 0.25], ["U", "4c", 0, 0.6215, 0.25], ["Si", "8f", 0, 0.0954, 0.5407], ["O", "4a", 0, 0, 0], ["O", "4c", 0, 0.5107, 0.25], ["O", "4c", 0, 0.7335, 0.25], ["O", "4c", 0, 0.8935, 0.25], ["O", "16h", 0.2308, 0.14, 0.0377]]}}, "notes_on_the_results": {"notes": ["A learned potential took the relaxation's first steps, and DFT finished it. Its relaxation looked for no distortion of lower symmetry, except any that an order of spins or orbitals brings. A separate calculation of its harmonic phonons, in the same method, gave an imaginary mode. That may mean that the crystal would distort at 0 K. These values are for the structure as given.", "Through its 13 O, Ba shares faces with 2 U, edges with 6 Ba, 2 U and 6 Si, and a corner with 1 U. Through its 6 O, U shares faces with 2 Ba, edges with 2 Ba, and corners with 1 Ba and 4 Si. Through its 4 O, Si shares edges with 3 Ba, and corners with 2 U and 2 Si (Si–O–Si 167 to 180°).", "The relaxed crystal is itself among the listed phases, one from the Materials Project, and the Materials Project or the COD lists a sample in its space group.", "No moments survive from a start with parallel spins.", "The band gap is indirect, from the zone-boundary point k = (0.5, 0.5, 0) to Γ. The least direct gap lies at the zone-boundary point k = (0.5, 0.5, 0). Here k is in the reciprocal axes of the conventional cell."]}, "run_times": {"relaxation_and_ground_state": ["r²SCAN single point, 2 runs (24 atoms, 24 k-points): 14 s and 45 s (spin-polarised) on 4 vCPUs (AMD EPYC).", "r²SCAN single point (24 atoms, 120 k-points): 13 s on 16 vCPUs (AMD EPYC).", "r²SCAN relaxation (24 atoms, 24 k-points, 10 steps): 35 s on 16 vCPUs (AMD EPYC).", "r²SCAN single point with band energies (24 atoms, 24 k-points, bands at 50 k-points): 11 s on 16 vCPUs (AMD EPYC).", "r²SCAN single point with band energies (24 atoms, 24 k-points, bands at 19 k-points): 22 s on 4 vCPUs (AMD EPYC).", "r²SCAN+SOC single point with band energies, 2 runs (24 atoms, 24 k-points): 57 s (bands at 11 k-points) and 6.5 min (with a search for the band edges over many further k-points) on 16 vCPUs (AMD EPYC).", "Together these used 2.3 vCPU-hours."]}}